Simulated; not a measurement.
{"series": "Hf in silicides, on a metal's site", "what_changes": "the host", "about": "These values are gathered from the members' own records, and the series may have further members that aren't given here. A pair of members is compared in the methods that have both. The methods disagree on it if two put it in opposite orders, each by more than any stated margin, and it's otherwise too close to tell if one is within that margin. Signs are counted likewise. A percentage is null where the mean size is within the margin. Agreement between methods doesn't show that they're right.", "quantities": [{"quantity": "the solution energy from the guest's element, with the replaced atom going to its own pure element, in eV", "methods_and_checks": [{"for": ["C49 TiSi₂ (Ti site)", "TiSi (Ti site)", "TiSi₂ (Ti site)", "Ti₅Si₃ (Ti site)", "CoSi₂ (Co site)", "NiSi (Ni site)", "NiSi₂ (Ni site)", "Ni₂Si (Ni site)", "Ni₃Si (Ni site)", "ZrSi₂ (Zr site)", "NbSi₂ (Nb site)", "MoSi₂ (Mo site)", "Mo₃Si (Mo site)", "CsCl-type RuSi (Ru site)", "RhSi (Rh site)", "Pd₂Si (Pd site)", "TaSi₂ (Ta site)", "WSi₂ (W site)", "IrSi (Ir site)"], "about": "Calculated in the DFT code at 0 K, at r²SCAN's structures, which began from a learned potential's search. The other methods are single points. These solution energies haven't been checked against measurements."}, {"for": ["VSi₂ (V site)", "CoSi (Co site)"], "about": "The other methods are single points. These solution energies haven't been checked against measurements."}], "members": [{"member": "C49 TiSi₂ (Ti site)", "r²SCAN": 0.19, "PBEsol": 0.24, "RPBE": 0.2, "optB86b-vdW": 0.2}, {"member": "TiSi (Ti site)", "r²SCAN": 0.07, "PBEsol": 0.1, "RPBE": 0.09, "optB86b-vdW": 0.1}, {"member": "TiSi₂ (Ti site)", "r²SCAN": 0.37, "PBEsol": 0.39, "RPBE": 0.35, "optB86b-vdW": 0.35}, {"member": "Ti₅Si₃ (Ti site)", "r²SCAN": -0.08, "PBEsol": -0.07, "RPBE": -0.07, "optB86b-vdW": -0.07}, {"member": "VSi₂ (V site)"}, {"member": "CoSi (Co site)"}, {"member": "CoSi₂ (Co site)", "r²SCAN": 3.01, "PBEsol": 3.2, "RPBE": 2.88, "optB86b-vdW": 3.01}, {"member": "NiSi (Ni site)", "r²SCAN": 2.36, "PBEsol": 2.39, "RPBE": 2.08, "optB86b-vdW": 2.16}, {"member": "NiSi₂ (Ni site)", "r²SCAN": 3.48, "PBEsol": 3.4, "RPBE": 2.98, "optB86b-vdW": 3.02}, {"member": "Ni₂Si (Ni site)", "r²SCAN": 0.89, "PBEsol": 1.02, "RPBE": 0.71, "optB86b-vdW": 0.79}, {"member": "Ni₃Si (Ni site)", "r²SCAN": 0.78, "PBEsol": 0.81, "RPBE": 0.59, "optB86b-vdW": 0.59}, {"member": "ZrSi₂ (Zr site)", "r²SCAN": 0.3, "PBEsol": 0.29, "RPBE": 0.31, "optB86b-vdW": 0.31}, {"member": "NbSi₂ (Nb site)", "r²SCAN": 0.21, "PBEsol": 0.17, "RPBE": 0.23, "optB86b-vdW": 0.12}, {"member": "MoSi₂ (Mo site)", "note": "Its own record lists a doubt.", "r²SCAN": 1.26, "PBEsol": 1.06, "RPBE": 1.13, "optB86b-vdW": 0.99}, {"member": "Mo₃Si (Mo site)", "r²SCAN": -0.13, "PBEsol": -0.1, "RPBE": 0.0, "optB86b-vdW": -0.13}, {"member": "CsCl-type RuSi (Ru site)", "note": "Its own record lists a doubt.", "r²SCAN": 2.63, "PBEsol": 2.31, "RPBE": 2.24, "optB86b-vdW": 2.13}, {"member": "RhSi (Rh site)", "note": "Its own record lists a doubt.", "r²SCAN": 1.58, "PBEsol": 1.61, "RPBE": 1.46, "optB86b-vdW": 1.4}, {"member": "Pd₂Si (Pd site)", "note": "Its own record lists a doubt.", "r²SCAN": -0.16, "PBEsol": -0.12, "RPBE": -0.17, "optB86b-vdW": -0.15}, {"member": "TaSi₂ (Ta site)", "r²SCAN": -0.05, "PBEsol": -0.11, "RPBE": -0.06, "optB86b-vdW": -0.16}, {"member": "WSi₂ (W site)", "note": "Its own record lists a doubt.", "r²SCAN": 0.52, "PBEsol": 0.34, "RPBE": 0.39, "optB86b-vdW": 0.28}, {"member": "IrSi (Ir site)", "r²SCAN": 0.39, "PBEsol": 0.35, "RPBE": 0.33, "optB86b-vdW": 0.2}]}, {"quantity": "the migration barrier of the guest and a vacancy as a pair, along the easiest direction, in eV"}, {"quantity": "the activation energy at a fixed concentration of vacancies, in eV"}, {"quantity": "the binding energy of the lowest pair of the guest and a vacancy, positive where they attract, in eV"}]}